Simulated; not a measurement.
{"formula": "Na2GeO3", "space_group": "Cmc2_1", "property": "spin–orbit splittings at the band edges", "method": {"name": "r²SCAN with spin–orbit coupling", "program": "dft", "known_error": "In our tests on 11 semiconductors with no atom heavier than tellurium, r²SCAN's split-off energies were typically 5% under the measured ones (in Carrier and Wei, arXiv:cond-mat/0403409), while its gaps are usually too narrow, and its spin splittings have had only one test against measurement (Sakano et al., arXiv:1205.3005)."}, "notes": ["The bands, and so the gap, were made self-consistent with spin–orbit coupling, with no atom moved.", "Coordinates of k are in the reciprocal axes of the conventional cell.", "The remaining notes are on the crystal's structure and ground state.", "The gap in r²SCAN is typically 20 to 30% too narrow, by our tests."], "values": {"r²SCAN_gap_without_the_coupling_eV": 3.78, "r²SCAN_gap_with_the_coupling_eV": 3.78, "valence_top_at": "zone-boundary point k = (0, 0, 0.5)", "conduction_bottom_at": "Γ", "valence_spin_splitting_meV": 0, "conduction_spin_splitting_meV": 0, "conduction_spin_splitting_coefficient_α_eV_Å": "under 0.05"}, "structure": {"cell": {"a": 10.85, "b": 6.219, "c": 4.888}, "sites": [["Na", "8b", 0.1676, 0.161, 0], ["Ge", "4a", 0, 0.3358, 0.4626], ["O", "4a", 0, 0.3946, 0.0975], ["O", "8b", 0.1367, 0.2039, 0.5235]], "relaxed_in": "r²SCAN", "starting_structure": "a measured one from the Crystallography Open Database"}, "ground_state": {"method": "r²SCAN", "program": "dft", "energy_above_hull_meV_per_atom": 0, "magnetic_order": "none"}, "notes_on_the_results": {"notes": ["Without the coupling, neither edge is a threefold level that lies clear of the other bands, so no split-off energy is given.", "Spins at the valence edge: the band's two branches lie within 1 meV of each other. At the zone-boundary point k = (0, 0, 0.5) the level is fourfold, or nearly, so no one linear coefficient describes it.", "Spins at the conduction edge: the band's two branches lie within 1 meV of each other. Near Γ they have no splitting that is linear in k, or one with a coefficient under 0.05 eV Å."]}, "run_times": {"this_property": ["r²SCAN+SOC single point with band energies (12 atoms, 75 k-points, with a search for the band edges over many further k-points): 25 s on 16 vCPUs (AMD EPYC)."]}}